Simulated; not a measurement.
{"material": "amorphous W₇₆Nb₁₈Zr₆", "family": "amorphous metals", "design": {"base": "W", "second": "Nb", "second_percent": 18, "third": "Zr", "third_percent": 6, "fourth": null, "fourth_percent": 0}, "nominal_atomic_percent": {"Nb": 18.0, "W": 76.0, "Zr": 6.0}, "method": "One cell of this glass, which learned potentials quenched from the melt and DFT then relaxed. One cell's values scatter about the glass's. So fast a quench leaves more disorder than a real glass has, and the composition may really crystallise or unmix. VASP then calculated the cells in r²SCAN at one k-point, without spin. A cell counts as relaxed if no force is over 0.15 eV/Å. For the moduli, our DFT code relaxed the atoms of this cell further, to a tolerance of 0.01 eV/Å, in r²SCAN at one k-point, at VASP's volume and with spin treated as in VASP. No atom moved by more than 0.02 Å. Our DFT code then relaxed the atoms again under each of six strains, at ±1%. A cell gives no moduli if an atom then moves by over 0.15 Å. One k-point is coarse for a metal, so a finer mesh could move the moduli either way. The moduli are Voigt's averages, an upper bound. Neighbours are counted within the mean of their solid-angle shells, and their means are over the atoms. The mean bond length averages each kind of bond's median. The formation energy is from the elements' crystals and molecules, whose runs had their own cutoff and k-meshes, with no correction.", "check_against_measurements": {"summary": "Against measurements on amorphous metals, this method's mean error, and its root-mean-square error in a change, were: density 3% high and 9% (31 cases); Young's modulus 9% low and 17% (58 cases, and 2 with no value). Over amorphous materials of all sorts, they were 1% high and 2% for 50 bond lengths, and 1% high and 13% for 53 coordination numbers. No formation energy or thermal conductivity was compared. Magnetisations were compared almost only for alloys rich in Fe, Co and Ni. The spins start parallel, so a dilute alloy can keep a moment here and really be no ferromagnet, as Co₄₅Y₅₅ did, with 0.12 T. Moduli for which DFT relaxed the atoms under strain, as here, weren't compared with measurements. In those that were, a learned potential proposed how the atoms shift, which relaxes them less fully, and so gives stiffer values. So this record's method is probably further below measured moduli, on average, than that comparison shows.", "properties": {"density": {"bar": "missed, with an error in a change of 9%, against a bar of 5.5% and 80% for predicting no change", "least_change_taken_as_resolved": "10%"}, "Young's modulus": {"bar": "unchecked", "least_change_taken_as_resolved": "22%"}}}, "atoms_in_the_cell": {"Nb": 18, "W": 76, "Zr": 6}, "density_g_per_cm3": 15.587, "youngs_modulus_gpa": 159.812, "mean_coordination": 12.78, "mean_bond_length_angstrom": 2.937, "formation_energy_ev_per_atom": 0.351, "bulk_modulus_gpa": 233.205, "shear_modulus_gpa": 57.661, "failures": [], "structure_from_the_learned_potential": {"cubic_cell_side_angstrom": 11.981, "positions_angstrom": {"Nb": [[8.374, 6.095, 4.373], [4.903, 3.166, 8.309], [10.825, 7.677, 8.427], [3.781, 4.215, 1.456], [3.823, 9.839, 8.265], [5.12, 6.693, 0.642], [2.42, 3.004, 6.548], [2.451, 6.324, 11.478], [2.68, 9.094, 11.16], [7.732, 8.468, 0.136], [1.437, 6.238, 2.064], [10.521, 10.507, 7.371], [3.311, 7.496, 6.69], [2.357, 11.773, 9.769], [5.716, 11.639, 9.314], [6.88, 9.588, 4.555], [0.995, 5.475, 7.361], [10.683, 5.009, 3.268]], "W": [[0.846, 3.364, 2.544], [9.263, 3.645, 6.431], [1.641, 3.772, 11.923], [3.469, 0.638, 4.813], [10.696, 5.864, 6.107], [4.16, 9.275, 4.834], [6.709, 4.406, 6.27], [5.167, 2.486, 5.495], [7.126, 1.584, 7.288], [8.895, 8.553, 2.968], [7.846, 11.016, 6.652], [0.179, 7.96, 11.032], [10.808, 2.715, 1.129], [2.773, 1.435, 2.049], [6.01, 8.055, 2.647], [0.36, 5.45, 9.945], [9.328, 2.246, 8.967], [5.268, 11.369, 6.16], [3.801, 0.862, 7.762], [7.228, 10.541, 1.999], [5.572, 0.386, 0.75], [0.225, 10.715, 11.527], [6.445, 3.721, 0.391], [1.911, 2.727, 9.282], [1.309, 5.737, 4.735], [9.827, 10.498, 1.271], [9.959, 0.722, 11.369], [11.674, 3.097, 7.885], [2.12, 10.922, 3.33], [7.133, 1.646, 10.532], [2.762, 11.281, 0.647], [7.896, 2.631, 4.479], [5.969, 6.938, 5.365], [10.097, 1.08, 6.435], [0.751, 9.308, 1.771], [3.386, 8.697, 1.987], [0.879, 0.766, 7.046], [10.357, 1.933, 3.78], [8.981, 11.562, 4.091], [3.746, 6.588, 3.677], [11.351, 3.059, 10.531], [8.232, 6.305, 7.462], [2.994, 3.54, 3.983], [0.977, 1.28, 11.761], [1.961, 10.484, 6.251], [11.819, 0.201, 1.948], [8.132, 6.191, 1.242], [0.037, 3.386, 5.286], [11.207, 7.583, 3.82], [10.083, 9.791, 10.416], [7.185, 6.029, 10.564], [7.679, 11.084, 11.387], [8.868, 3.75, 11.404], [8.478, 3.874, 2.175], [8.691, 11.767, 8.98], [1.744, 8.384, 4.21], [0.697, 9.962, 8.837], [5.24, 9.673, 0.052], [5.68, 6.094, 8.151], [4.738, 10.902, 2.829], [9.64, 6.847, 10.686], [4.761, 4.739, 10.686], [5.981, 8.743, 7.16], [10.568, 7.885, 1.123], [5.281, 2.22, 2.61], [11.223, 5.336, 0.503], [4.057, 5.027, 6.002], [9.935, 4.944, 8.95], [11.51, 0.454, 9.291], [0.299, 8.169, 6.355], [4.794, 7.773, 9.883], [1.827, 7.671, 8.907], [0.953, 1.122, 4.405], [6.563, 0.457, 4.058], [7.365, 3.961, 8.922], [3.142, 5.329, 8.804]], "Zr": [[11.447, 10.43, 4.383], [5.929, 4.887, 3.335], [8.277, 1.207, 1.578], [9.174, 8.48, 5.947], [3.943, 1.89, 11.101], [7.816, 8.896, 9.121]]}}, "structure_relaxed_by_dft": {"cubic_cell_side_angstrom": 11.993, "positions_angstrom": {"Nb": [[8.379, 6.236, 4.301], [4.935, 3.071, 8.347], [10.845, 7.672, 8.424], [3.765, 4.187, 1.464], [3.886, 9.817, 8.488], [5.087, 6.666, 0.636], [2.432, 2.988, 6.555], [2.509, 6.216, 11.378], [2.667, 8.984, 11.315], [7.718, 8.464, 0.128], [1.414, 6.371, 1.935], [10.525, 10.505, 7.467], [3.266, 7.527, 6.62], [2.346, 11.727, 9.798], [5.714, 11.696, 9.373], [6.903, 9.539, 4.569], [0.956, 5.479, 7.351], [10.745, 5.065, 3.208]], "W": [[0.861, 3.376, 2.525], [9.295, 3.635, 6.388], [1.648, 3.725, 11.922], [3.541, 0.681, 4.779], [10.715, 5.904, 6.061], [4.117, 9.276, 4.754], [6.732, 4.414, 6.256], [5.191, 2.497, 5.516], [7.12, 1.542, 7.288], [8.915, 8.624, 2.946], [7.943, 11.112, 6.596], [0.219, 7.927, 11.037], [10.799, 2.703, 1.145], [2.713, 1.417, 2.038], [6.006, 8.045, 2.649], [0.351, 5.45, 9.946], [9.291, 2.276, 8.944], [5.263, 11.273, 6.202], [3.714, 0.778, 7.711], [7.226, 10.569, 1.993], [5.506, 0.367, 0.777], [0.181, 10.729, 11.562], [6.422, 3.74, 0.486], [1.938, 2.704, 9.28], [1.258, 5.815, 4.701], [9.806, 10.547, 1.26], [9.946, 0.743, 11.358], [11.703, 3.026, 7.908], [2.114, 10.965, 3.346], [7.107, 1.714, 10.541], [2.765, 11.278, 0.667], [7.903, 2.537, 4.504], [5.894, 6.944, 5.33], [10.156, 1.084, 6.402], [0.68, 9.368, 1.814], [3.344, 8.669, 2.003], [0.9, 0.715, 7.042], [10.4, 1.941, 3.777], [8.938, 11.615, 4.058], [3.698, 6.561, 3.633], [11.336, 3.062, 10.545], [8.236, 6.296, 7.333], [3.007, 3.524, 4.004], [0.972, 1.259, 11.743], [2.081, 10.445, 6.454], [11.857, 0.223, 1.946], [8.092, 6.199, 1.274], [0.041, 3.429, 5.279], [11.206, 7.648, 3.81], [10.068, 9.777, 10.456], [7.215, 6.012, 10.6], [7.653, 11.127, 11.407], [8.82, 3.762, 11.405], [8.522, 3.894, 2.233], [8.675, 11.766, 9.001], [1.686, 8.433, 4.215], [0.691, 9.907, 8.91], [5.225, 9.716, 11.966], [5.668, 6.101, 8.128], [4.743, 10.857, 2.818], [9.687, 6.853, 10.737], [4.828, 4.664, 10.658], [5.894, 8.717, 7.182], [10.588, 7.922, 1.096], [5.246, 2.219, 2.612], [11.248, 5.33, 0.439], [4.067, 4.997, 5.999], [9.958, 4.974, 8.896], [11.507, 0.464, 9.318], [0.305, 8.194, 6.383], [5.041, 7.763, 9.999], [1.916, 7.675, 8.887], [0.973, 1.168, 4.419], [6.517, 0.425, 4.058], [7.395, 4.017, 8.842], [3.161, 5.315, 8.744]], "Zr": [[11.431, 10.526, 4.484], [5.954, 4.899, 3.342], [8.253, 1.244, 1.56], [9.235, 8.56, 5.948], [3.938, 1.883, 11.109], [7.843, 8.907, 9.079]]}}, "run_times": ["tight r²SCAN relaxation in our DFT code, 5 runs (100 atoms): 37 to 64 s each on 16 vCPUs (AMD EPYC).", "r²SCAN relaxations in our DFT code at a strain of each sign, 16 runs (100 atoms): 55 to 147 s each on 16 vCPUs (AMD EPYC, Intel Xeon)."]}